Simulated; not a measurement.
{"formula": "Co7Al12", "space_group": "P-1", "property": "surface energy and work function", "of": {"face": "(0 0 1)", "terminations": ["Al, with Co at 0.44 Å beneath it as cut", "Al, with 2 Al at 1.03 Å beneath it as cut"]}, "method": {"name": "r²SCAN on a slab", "program": "dft", "known_error": "In our r²SCAN tests on four faces of Fe and Ni, work functions were 0.25 to 1.0 eV too low, and Fe's mean surface energy matched measurement; other magnets' are untested."}, "notes": ["The slab was started in the crystal's magnetic order, and no other was tried at the face.", "The surface stress is rough: in our test on one face of a metal, it went from 0.8 to 1.9 N/m with the mesh and the thickness.", "The moments are sizes, for each element's outermost atoms, however deep those lie. Each is within a sphere whose radius is about 0.4 of its atom's shortest bond, so a change in that bond at the face changes the value by that alone.", "The cut parts a slightly buckled plane of atoms, and a face that ends in the whole plane can have very different values.", "The cut breaks 30.7 Al–Al (2.60 to 2.95 Å), 23.9 Co–Al (2.38 to 2.66 Å) and 3.4 Co–Co (2.79 Å) bonds per nm², for the two new faces together.", "The slab's two sides differ, so its energy and stress are their means, and any pair of numbers is in the order of the terminations.", "The slab is bare and stoichiometric. A learned potential (PET-OMat) chose its cut and starting positions, from which r²SCAN relaxed it, with its middle held. A reconstruction may have been missed, and no other thickness was tried.", "The remaining notes are on the crystal's structure and ground state.", "r²SCAN puts the magnetic metals Cr, Fe and Co too low in energy beside many of their compounds, so one that has been made can seem unstable, most of all where that element is among its competing phases.", "r²SCAN can give a metal moments that are too large, or that the real one lacks, and can choose the wrong order."], "caution": "The crystal's structure or ground state is in some doubt; see the notes after the results.", "values": {"mean_surface_energy_J_per_m2": 2.04, "work_function_eV": [4.22, 4.0], "mean_tensile_surface_stress_averaged_over_directions_N_per_m": 1.4, "outer_atoms_move_out_from_slab_middle_A": [{"Al": -0.29}, {"Al": -0.25}], "moment_within_spheres_of_topmost_atoms_μB": [{"Co": 1.37}, {"Co": 0.4}], "their_moment_within_spheres_in_the_crystal_μB": [{"Co": 0.03}, {"Co": 0.14}]}, "structure": {"cell": {"a": 4.68, "b": 6.308, "c": 8.667, "alpha": 88.38, "beta": 73.99, "gamma": 83.53}, "sites": [["Co", "1a", 0, 0, 0], ["Co", "2i", 0.1139, 0.3584, 0.1125], ["Co", "2i", 0.2443, 0.5197, 0.5818], ["Co", "2i", 0.4346, 0.8566, 0.4038], ["Al", "2i", 0.1195, 0.1874, 0.4913], ["Al", "2i", 0.1857, 0.2932, 0.8235], ["Al", "2i", 0.256, 0.8589, 0.7015], ["Al", "2i", 0.2889, 0.5405, 0.3023], ["Al", "2i", 0.338, 0.0031, 0.1653], ["Al", "2i", 0.3397, 0.6659, 0.97]], "relaxed_in": "r²SCAN", "starting_structure": "a guess, made by putting other elements into another crystal's structure, and relaxing or resizing it with learned potentials", "slab": {"atoms": 76, "thickness_A": 16.7, "surface_cell": {"a": 4.68, "b": 12.62, "gamma": 96.5}}}, "ground_state": {"method": "r²SCAN", "program": "dft", "energy_above_hull_meV_per_atom": 66, "magnetic_order": "antiferromagnetic", "kind_of_order_is_decided_in_this_method": false}, "notes_on_the_results": {"notes": ["Another cut of this face gives 2.06 J/m², as the mean of its two sides.", "The remaining notes are on the crystal's structure and ground state.", "The magnetic order is undecided, since the lowest states are too close to rank with confidence."]}, "run_times": {"this_property": ["The learned potential PET-OMat, first guess at the structure, which DFT may not use (38 atoms): 10 s on 4 vCPUs (AMD EPYC).", "The learned potential PET-OMat, screening and relaxations of candidate slabs, 4 runs: from 61 s (at most 96 atoms, 1 face) to 3.6 min (at most 171 atoms, 9 faces) on 16 vCPUs (Intel Xeon), summing to 8.2 min.", "r²SCAN relaxation in a fixed cell, 5 runs (spin-polarised, cell with vacuum): from 8.8 min (76 atoms, 24 k-points, 6 steps) to 30 min (76 atoms, 24 k-points, 10 steps) on 16 vCPUs (Intel Xeon), summing to 1.7 h.", "r²SCAN single point, 9 runs (spin-polarised): from 4.9 min (38 atoms, 84 k-points, cell with vacuum) to 21 min (114 atoms, 35 k-points, cell with vacuum) on 16 vCPUs (Intel Xeon), summing to 1.8 h.", "Together these used 57 vCPU-hours.", "These runs were for 5 cuts of its faces together."]}}